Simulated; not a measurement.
{"formula": "MgTiO3", "space_group": "R-3", "property": "relaxed structure and ground state", "method": {"name": "r²SCAN+rVV10", "program": "dft", "in_general": "The crystal is relaxed with density functional theory in a plane-wave PAW code, using r²SCAN+rVV10, with spin. That is r²SCAN, a meta-GGA functional, with the nonlocal rVV10 term for dispersion forces. DFT starts from a learned potential's guess (PET-MAD or PET-OMat) where that lies near the starting structure, and from the starting structure too where the guess goes far. A few collinear magnetic orders are tried wherever a moment survives, and the relaxation keeps the starting symmetry unless such an order lowers it. All this is at 0 K, for perfectly ordered crystals, without zero-point energy, spin–orbit coupling or a Hubbard U."}, "structure": {"cell": {"a": 5.044, "c": 13.831}, "sites": [["Mg", "6c", 0, 0, 0.1453], ["Ti", "6c", 0, 0, 0.356], ["O", "18f", 0.0181, 0.3715, 0.9199]], "relaxed_in": "r²SCAN+rVV10", "starting_structure": "a measured one from the Crystallography Open Database", "before_relaxation": {"space_group": "R-3", "cell": {"a": 5.054, "c": 13.898}, "sites": [["Mg", "6c", 0, 0, 0.1444], ["Ti", "6c", 0, 0, 0.355], ["O", "18f", 0.0174, 0.3726, 0.9203]]}}, "values": {"volume_Å3_per_atom": 10.16, "density_g_per_cm3": 3.93, "formation_energy_eV_per_atom": -3.294, "cohesive_energy_eV_per_atom": 6.35, "band_gap_eV": 4.06, "least_direct_gap_eV": 4.08, "magnetic_order": "none"}, "measured": ["Measured at an unlisted temperature: a = 5.054 Å and c = 13.898 Å (Yamanaka, American Mineralogist, 2005; COD 9003758). The relaxed volume is 0.9% smaller. In the measured cell, the relaxed fractional coordinates put every atom within 0.02 Å of its measured place."], "notes_on_the_results": {"notes": ["Relaxed MgTiO₃: space group R-3, 10 atoms in the primitive cell, 10.16 Å³ per atom, 3.93 g/cm³", "Neighbours: Mg has 6 O (3 at 2.04 and 3 at 2.15 Å) [MgO₆ octahedron, angles 77 to 102°]. Ti has 6 O (3 at 1.86 and 3 at 2.10 Å) [TiO₆ octahedron, uneven bonds, angles 79 to 103°]. O has 2 Ti at 1.86 and 2.10 Å and 2 Mg at 2.04 and 2.15 Å. The shortest Mg–Ti distance is 2.91 Å, Mg–Mg 2.97 Å and Ti–Ti 2.98 Å.", "Formation energy: −3.294 eV per atom, from hcp Mg (space group P6_3/mmc), ω-Ti (space group P6/mmm, lower in r²SCAN+rVV10 than its usual form) and O₂ molecules.", "Cohesive energy: 6.35 eV per atom, from free atoms. The elements' own are Mg 1.82, Ti 4.92, O 2.85. The calculated values leave out spin–orbit coupling.", "Magnetism: no moments survive from a start with parallel spins.", "Band gap (r²SCAN+rVV10): 4.06 eV, indirect, from a point near k = (0.43, −0.41, 0.29) to a point near k = (0.18, 0.33, 0.43). At their nearest, the two edges' k-points lie 0.26 Å⁻¹ apart. The least direct gap is 4.08 eV, at a point near k = (0.02, 0.43, 0.33). Here k is in the reciprocal axes of the conventional cell."]}, "run_times": {"this_calculation": ["r²SCAN+rVV10 single point, 2 runs (10 atoms): 8 s (432 k-points) and 26 s (98 k-points, spin-polarised) on 4 vCPUs (Intel Xeon).", "r²SCAN+rVV10 relaxation (10 atoms, 98 k-points, 6 steps): 19 s on 4 vCPUs (Intel Xeon).", "r²SCAN+rVV10 single point with band energies, 3 runs (10 atoms, 98 k-points): from 4 s (bands at 15 k-points) to 7 s (bands at 92 k-points) on 4 vCPUs (Intel Xeon), summing to 17 s.", "Together these used 4.7 vCPU-minutes."]}}